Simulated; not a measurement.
{"subject": "Diffusion of one Re adatom at a B step (with a triangular microfacet) of Re(0001)", "series": ["Adatoms at a B step (with a triangular microfacet) of Re(0001), in which the adatom changes", "Re adatoms at a B step (with a triangular microfacet) of metals' close-packed faces, in which the substrate's metal changes", "Metals' own adatoms at a B step (with a triangular microfacet) of metals' close-packed faces, in which the metal changes"], "substrate": "The cell has Re₁₀₈ and one adatom, in 8.25 × 19.58 Å at 90°, and is 25.1 Å high. It was cut from the hcp crystal (a = 2.752 Å in r²SCAN+rVV10, and r²SCAN+rVV10's c/a of 1.618), with close-packed rows along x, and its lowest 54 atoms are held. The slab is the vicinal (1 0 -1 8) face, whose straight steps have no kinks and lie only four or five rows apart. The clean slab was relaxed in each semilocal method, also from one random shake, which found nothing lower by over 0.02 eV. No other reconstruction was tried, whatever the real face does.", "method": {"r²SCAN+rVV10": "Plane-wave PAW in the DFT code, with a cutoff of 450 eV (the middle of a smooth one), 4 × 2 k-points shifted off Γ, Gaussian smearing of 0.15 eV extrapolated to zero, and a dipole correction. Spin is collinear, with a free moment. Each site and saddle is converged to 0.03 eV/Å on DFT's own forces, and each saddle's DFT curvature along its path is negative or nearly zero, unless a doubt says otherwise. Forces had an SCF tolerance of 1e-6 eV an atom, which is looser than the default. Each energy had the default, and the program's search for lower electronic states.", "PBEsol": "Converged in the same way at its own lattice constant (-0.0%), with a cutoff of 420 eV. Its points began at r²SCAN+rVV10's, and it had no search of its own for other sites or paths.", "RPBE": "Converged in the same way at its own lattice constant (+1.2%), with a cutoff of 420 eV. Its points began at r²SCAN+rVV10's, and it had no search of its own for other sites or paths.", "search": "The learned potential PET-MAD-S v1.6.0, corrected to this case's 46 r²SCAN+rVV10 points, proposed the structures. From 17 unlike places it found 9 sites and traced 6 paths between sites, and 1 exchange with one surface atom, of which DFT followed the lowest if it came within about 0.6 eV of the hops. Every energy here is DFT's, but which sites a saddle joins, and the stability of each point in other directions, rest on that corrected potential.", "left_out": "The energies have no zero-point or thermal part, and no spin–orbit coupling. The cell is neutral, and the surface has no defects but those named."}, "known_errors": ["Against 5 measured barriers along steps, r²SCAN+rVV10's median error is 35% (0.27 eV), and against 10 measured Ehrlich–Schwoebel barriers it is 0.15 eV (120% of their mean size), with 0.68 eV the worst. PBEsol's are 39% and 136%, and RPBE's 30% and 98%. Always guessing the median measured value would err by 18% and 0.05 eV (44%), so both miss our marks. It was noticed afterwards that one measured descent probably counts from a trap at the step's brink. Counted so, r²SCAN+rVV10's median error falls to 0.10 eV (85%), which still misses. Real steps have kinks, at which descent can be easier. On flat faces, mostly of metals, r²SCAN+rVV10's barriers have a median error of 26% against 87 measurements, which misses our mark of 20%.", "Against 26 measured adsorption energies of metal atoms, nearly all on metals, r²SCAN+rVV10's median error is 26% (0.53 eV; always guessing the measured median gives 15%), and it binds too strongly in 21. That misses our mark of 10%.", "A harder search from other starts, begun on another potential, was made for 7 random cases of this sort (1 slower one had not ended, and may do worse). It changed none of 27 barriers by over 0.03 eV, and 1 more had a value in only one of the searches. Rearranged structures are only met by chance, and it met one over 0.1 eV below the usual search's lowest in none of those cases.", "In 4 random cases at steps, one more layer with a finer k-mesh and more vacuum changed barriers by a mean of 0.02 eV (4% of their mean size) and at most 0.05 eV, and adsorption energies by a mean of 0.01 eV (1% or less of their mean size) and at most 0.01 eV. It changed one case's Ehrlich–Schwoebel barriers by more, from +0.09 to -0.06 eV by a hop, and from -0.07 to -0.16 by exchange. Wider terraces weren't tried. "], "meanings": "An adsorption energy is from the clean slab and the free atom, and is negative where the atom binds. The terrace's hop runs along the step, between the first and second rows behind the edge's own. A barrier for descending counts from the lowest site at the brink, or from the terrace's if the brink has none. An Ehrlich–Schwoebel barrier is the descent's saddle less that of the terrace's hop. In an exchange the adatom takes the place of an atom of the edge, and pushes it out to the step's foot. Exchange on the terrace and along the foot isn't covered, though on some (100) faces it is the terrace's easier move.", "energies_eV": {"barrier for hopping on the terrace": {"r²SCAN+rVV10": 0.505, "PBEsol": 0.528, "RPBE": 0.5}, "barrier for hopping along the step's foot": {"r²SCAN+rVV10": 0.56, "PBEsol": 0.597, "RPBE": 0.536}, "barrier for descending by a hop": {"r²SCAN+rVV10": 1.328, "PBEsol": 1.468, "RPBE": 1.234}, "Ehrlich–Schwoebel barrier, by a hop": {"r²SCAN+rVV10": 0.843, "PBEsol": 0.992, "RPBE": 0.771}, "barrier for descending by exchange": {"r²SCAN+rVV10": 0.803, "PBEsol": 0.762, "RPBE": 0.765}, "Ehrlich–Schwoebel barrier, by exchange": {"r²SCAN+rVV10": 0.318, "PBEsol": 0.286, "RPBE": 0.302}, "energy at the step's foot, from the terrace": {"r²SCAN+rVV10": -0.834, "PBEsol": -0.873, "RPBE": -0.63}, "adsorption energy at the step's foot": {"r²SCAN+rVV10": -7.068, "PBEsol": -7.897, "RPBE": -6.227}}, "agreement_between_methods": ["The barrier for hopping along the step's foot spans 0.061 eV among these 3 methods, or 11% of their mean size.", "The adsorption energy at the step's foot spans 1.670 eV among these 3 methods, or 24% of their mean size.", "Of descent by a hop and descent by exchange, descent by exchange is lower in r²SCAN+rVV10, PBEsol and RPBE.", "They agree on the sign of each energy that more than one of them gives."], "rates_per_second": {"about": "At 25, 100, 250 and 400 °C, for crossing one copy of that saddle from the site that its barrier counts from, by transition-state theory with no tunnelling or recrossing. Every method takes r²SCAN+rVV10's prefactors, which treat the adatom alone, on a held slab, as a quantum harmonic oscillator. The prefactors haven't been checked against measurements, and an error of 0.1 eV in a barrier changes a rate 49-fold at 25 °C and 5.6-fold at 400 °C.", "hopping on the terrace": {"prefactor": "2.5e12, 2.5e12, 2.5e12, 2.5e12 (from vibrations of 3.0, 3.1 and 6.2 THz at the site, and 3.9 and 5.9 THz across the saddle)", "r²SCAN+rVV10": "7.2e3, 3.7e5, 3.4e7, 4.1e8", "PBEsol": "2.9e3, 1.8e5, 2.0e7, 2.7e8", "RPBE": "8.7e3, 4.4e5, 3.8e7, 4.4e8", "fastest_over_slowest": "3, 2.4, 1.9, 1.6"}, "hopping along the step's foot": {"prefactor": "1.5e12, 1.5e12, 1.5e12, 1.5e12 (from vibrations of 2.6, 2.9 and 4.9 THz at the site, and 4.5 and 5.2 THz across the saddle)", "r²SCAN+rVV10": "5.2e2, 4.2e4, 6.2e6, 9.9e7", "PBEsol": "1.2e2, 1.3e4, 2.7e6, 5.2e7", "RPBE": "1.3e3, 8.8e4, 1.1e7, 1.5e8", "fastest_over_slowest": "11, 6.7, 3.9, 2.9"}, "descending by a hop": {"prefactor": "3.2e12, 3.2e12, 3.2e12, 3.2e12 (from vibrations of 3.0, 3.0 and 6.2 THz at the site, and 3.3 and 5.4 THz across the saddle)", "r²SCAN+rVV10": "1.2e-10, 3.7e-6, 5.2e-1, 3.7e2", "PBEsol": "5.0e-13, 4.8e-8, 2.3e-2, 3.3e1", "RPBE": "4.5e-9, 7.0e-5, 4.2e0, 1.8e3", "fastest_over_slowest": "9.0e3, 1.4e3, 1.8e2, 56"}, "descending by exchange": {"prefactor": "2.5e12, 2.5e12, 2.5e12, 2.5e12 (assumed to be that for hopping on the terrace, so these rates may be tenfold off or more)", "r²SCAN+rVV10": "6.6e-2, 3.5e1, 4.5e4, 2.4e6", "PBEsol": "3.3e-1, 1.3e2, 1.1e5, 4.8e6", "RPBE": "2.9e-1, 1.1e2, 1.1e5, 4.6e6", "fastest_over_slowest": "4.9, 3.6, 2.5, 2"}}, "sites_and_saddles_in_r²SCAN+rVV10": {"terrace site": {"nearest_neighbours_A": "1 Re at 2.38, 2 Re at 2.40", "distance_beyond_the_edge's_row_A": -3.87, "height_over_the_edge's_row_A": 1.9, "most_displaced_atom_of_the_slab": "Re, by 0.13 Å", "adatom's_Bader_charge_e": -0.2, "adatom's_Hirshfeld_moment_muB": 0.0, "change_in_the_work_function_eV": -0.34, "atoms_around_the_adatom_A": "Re 0.00 0.00 0.00; Re 0.00 1.99 -1.31; Re -1.44 -0.39 -1.88; Re 1.44 -0.39 -1.88; Re 0.00 -2.65 -2.51; Re -2.76 1.96 -1.44; Re 2.76 1.96 -1.44; Re 0.00 0.90 -3.77"}, "saddle on the terrace": {"energy_over_the_terrace_site_eV": 0.505, "nearest_neighbours_A": "1 Re at 2.33, 1 Re at 2.34, 1 Re at 2.72", "distance_beyond_the_edge's_row_A": -3.4, "height_over_the_edge's_row_A": 1.86, "most_displaced_atom_of_the_slab": "Re, by 0.19 Å", "adatom's_Bader_charge_e": -0.26, "adatom's_Hirshfeld_moment_muB": 0.0, "change_in_the_work_function_eV": -0.35, "adatom's_rough_share_of_the_motion_along_the_path": 0.85, "atoms_around_the_adatom_A": "Re 0.00 0.00 0.00; Re 0.90 1.62 -1.42; Re -0.66 -0.96 -2.03; Re -1.89 1.42 -1.35; Re 2.14 -0.80 -1.97; Re 0.79 0.44 -3.85; Re -0.57 3.77 -1.06; Re -3.37 -0.78 -2.07; Re 0.78 -3.14 -2.60; Re 3.59 1.49 -1.51"}, "site at the brink": {"energy_over_the_terrace_site_eV": 0.02, "nearest_neighbours_A": "1 Re at 2.38, 1 Re at 2.39, 1 Re at 2.40", "distance_beyond_the_edge's_row_A": -1.42, "height_over_the_edge's_row_A": 1.87, "most_displaced_atom_of_the_slab": "Re, by 0.13 Å", "adatom's_Bader_charge_e": -0.2, "adatom's_Hirshfeld_moment_muB": 0.0, "change_in_the_work_function_eV": -0.3, "atoms_around_the_adatom_A": "Re 0.00 0.00 0.00; Re 0.00 1.90 -1.43; Re 1.43 -0.48 -1.86; Re -1.43 -0.48 -1.86; Re -2.77 1.80 -1.50; Re 2.77 1.80 -1.50; Re 0.00 -2.72 -2.52; Re 0.00 0.84 -3.75"}, "saddle of the descent by a hop": {"energy_over_the_terrace_site_eV": 1.348, "nearest_neighbours_A": "2 Re at 2.34", "distance_beyond_the_edge's_row_A": 0.78, "height_over_the_edge's_row_A": 1.76, "most_displaced_atom_of_the_slab": "Re, by 0.13 Å", "adatom's_Bader_charge_e": -0.12, "adatom's_Hirshfeld_moment_muB": 1.54, "cell's_moment_muB": 1.53, "change_in_the_work_function_eV": -0.23, "adatom's_rough_share_of_the_motion_along_the_path": 0.98, "atoms_around_the_adatom_A": "Re 0.00 0.00 0.00; Re 1.45 -0.39 -1.79; Re -1.45 -0.39 -1.79; Re 0.00 -2.59 -2.35; Re 0.00 1.02 -3.59; Re -2.74 -2.64 -2.37; Re 2.74 -2.64 -2.37"}, "saddle of the descent by exchange": {"energy_over_the_terrace_site_eV": 0.823, "nearest_neighbours_A": "1 Re at 2.38, 1 Re at 2.41, 1 Re at 2.46", "distance_beyond_the_edge's_row_A": -0.84, "height_over_the_edge's_row_A": 1.45, "most_displaced_atom_of_the_slab": "Re, by 0.92 Å, with its neighbours 1 Re at 2.38, 2 Re at 2.43 Å", "adatom's_Bader_charge_e": -0.24, "adatom's_Hirshfeld_moment_muB": 0.0, "change_in_the_work_function_eV": -0.21, "adatom's_rough_share_of_the_motion_along_the_path": 0.31, "atoms_around_the_adatom_A": "Re 0.00 0.00 0.00; Re 0.15 2.06 -1.18; Re -1.31 -1.20 -1.63; Re 1.47 -1.13 -1.61; Re -2.69 1.09 -1.17; Re 2.94 1.11 -1.18; Re 0.11 0.23 -3.48; Re 0.12 -3.39 -2.24; Re -1.33 2.55 -3.05"}, "site at the step's foot": {"energy_over_the_terrace_site_eV": -0.834, "nearest_neighbours_A": "1 Re at 2.45, 2 Re at 2.53, 2 Re at 2.66", "distance_beyond_the_edge's_row_A": 2.34, "height_over_the_edge's_row_A": -0.2, "most_displaced_atom_of_the_slab": "Re, by 0.21 Å", "adatom's_Bader_charge_e": -0.22, "adatom's_Hirshfeld_moment_muB": 0.0, "change_in_the_work_function_eV": -0.05, "atoms_around_the_adatom_A": "Re 0.00 0.00 0.00; Re 0.00 -0.97 -2.25; Re -1.41 1.39 -1.58; Re 1.42 1.39 -1.58; Re -1.42 -2.22 -0.32; Re 1.43 -2.22 -0.32; Re -2.76 -0.91 -2.06; Re 2.77 -0.91 -2.06; Re 0.00 3.69 -1.20; Re 0.00 1.10 -3.88"}, "saddle along the step's foot": {"energy_over_the_terrace_site_eV": -0.274, "nearest_neighbours_A": "1 Re at 2.37, 1 Re at 2.44, 2 Re at 2.55", "distance_beyond_the_edge's_row_A": 2.11, "height_over_the_edge's_row_A": -0.14, "most_displaced_atom_of_the_slab": "Re, by 0.28 Å", "adatom's_Bader_charge_e": -0.23, "adatom's_Hirshfeld_moment_muB": 0.0, "change_in_the_work_function_eV": -0.08, "adatom's_rough_share_of_the_motion_along_the_path": 0.83, "atoms_around_the_adatom_A": "Re 0.00 0.00 0.00; Re 0.01 -2.35 -0.26; Re 0.01 1.78 -1.66; Re -1.39 -0.70 -2.01; Re 1.40 -0.70 -2.01; Re -2.78 -2.06 -0.31; Re 2.80 -2.07 -0.31; Re -2.76 1.66 -1.70; Re 2.77 1.66 -1.70; Re 0.01 -3.03 -2.70"}}, "clean_surface": {"work_function_eV": {"r²SCAN+rVV10": 4.77, "PBEsol": 4.76, "RPBE": 4.51}}, "free_atom": {"moment_muB": {"r²SCAN+rVV10": 5.0, "PBEsol": 5.0, "RPBE": 5.0}}, "run_times": ["r²SCAN+rVV10 relaxation of a bulk metal in the DFT code (2 atoms): 15 s on 8 vCPUs (AMD EPYC).", "r²SCAN+rVV10 relaxation of a clean slab (108 atoms): 2,513 s on 16 vCPUs (AMD EPYC 9755).", "search for sites and paths on the learned potential PET-MAD-S v1.6.0 (109 atoms): 494 s on 8 vCPUs (Intel Xeon).", "r²SCAN+rVV10 single points that steer the search in the DFT code, 5 runs (109 atoms): 375 to 793 s each on 16 vCPUs (AMD EPYC, AMD EPYC 9755).", "search for sites and paths on the learned potential PET-MAD-S v1.6.0, corrected to the DFT points so far, 2 runs (109 atoms): 468 to 477 s each on 8 vCPUs (Intel Xeon).", "r²SCAN+rVV10 points that settle a minimum, and its search for lower states, in the DFT code, 3 runs (109 atoms): 1,690 to 2,989 s each on 16 vCPUs (AMD EPYC, Intel Xeon).", "r²SCAN+rVV10 points that settle a saddle, and its search for lower states, in the DFT code, 3 runs (109 atoms): 1,733 to 4,749 s each on 16 vCPUs (AMD EPYC, Intel Xeon).", "convergence of a site or saddle in the DFT code, with no result as it ran out of memory: 2,343 s on 16 vCPUs (AMD EPYC).", "r²SCAN+rVV10 points that settle a saddle, and its search for lower states, in the DFT code (109 atoms): 1,371 s on 32 vCPUs (AMD EPYC).", "r²SCAN+rVV10 single point of a clean slab, with the search for lower states, in the DFT code (108 atoms): 2,092 s on 16 vCPUs (AMD EPYC 9755).", "r²SCAN+rVV10 states of a free atom in the DFT code (1 atoms): 34 s on 8 vCPUs (AMD EPYC).", "r²SCAN+rVV10 single points for the adatom's vibrations in the DFT code, 6 runs (109 atoms): 576 to 1,722 s each on 16 vCPUs (AMD EPYC, Intel Xeon, Intel Xeon 6975P-C).", "PBEsol relaxation of a bulk metal in the DFT code (2 atoms): 9 s on 8 vCPUs (AMD EPYC).", "PBEsol relaxation of a clean slab, 2 runs (108 atoms): 116 to 790 s each on 16 vCPUs (AMD EPYC, AMD EPYC 9755).", "PBEsol single point of a clean slab, with the search for lower states, in the DFT code (108 atoms): 512 s on 16 vCPUs (AMD EPYC).", "PBEsol states of a free atom in the DFT code (1 atoms): 11 s on 8 vCPUs (AMD EPYC).", "PBEsol points that settle a minimum, and its search for lower states, in the DFT code, 3 runs (109 atoms): 630 to 1,517 s each on 16 vCPUs (AMD EPYC).", "PBEsol points that settle a saddle, and its search for lower states, in the DFT code, 4 runs (109 atoms): 732 to 3,516 s each on 16 vCPUs (AMD EPYC, Intel Xeon).", "RPBE relaxation of a bulk metal in the DFT code (2 atoms): 8 s on 8 vCPUs (AMD EPYC).", "RPBE relaxation of a clean slab, 2 runs (108 atoms): 121 to 845 s each on 16 vCPUs (AMD EPYC, AMD EPYC 9755).", "RPBE single point of a clean slab, with the search for lower states, in the DFT code (108 atoms): 647 s on 16 vCPUs (AMD EPYC).", "RPBE states of a free atom in the DFT code (1 atoms): 10 s on 8 vCPUs (AMD EPYC).", "RPBE points that settle a minimum, and its search for lower states, in the DFT code, 3 runs (109 atoms): 643 to 2,127 s each on 16 vCPUs (AMD EPYC, Intel Xeon).", "RPBE points that settle a saddle, and its search for lower states, in the DFT code, 4 runs (109 atoms): 879 to 1,317 s each on 16 vCPUs (AMD EPYC)."]}